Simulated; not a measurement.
{"formula": "ThRu2Ge2", "space_group": "I4/mmm", "property": "electric field gradients and quadrupole couplings", "method": {"name": "r²SCAN", "program": "dft", "known_error": "In our tests on 74 crystals, 83 quadrupole couplings of various elements lay typically 10% from the measured ones, and within 25% four times in five, though small ones can be far off."}, "notes": ["The gradients are for atoms at rest. Vzz is the tensor's principal value of largest size. A coupling is the size of eQVzz/h, for the isotope's tabulated quadrupole moment Q (Stone, IAEA, INDC(NDS)-0833, 2021).", "Spin–orbit coupling is left out, which can move the gradients at and beside Th. In our tests it moved some heavy elements' by next to nothing, and Bi's in Bi₂Se₃ by over half.", "We haven't compared a gradient at Th with measurement, so the known error doesn't cover it."], "caution": "Some of these results are doubtful; see the notes after them.", "structure": {"cell": {"a": 4.287, "c": 9.921}, "sites": [["Th", "2a", 0, 0, 0], ["Ru", "4d", 0, 0.5, 0.25], ["Ge", "4e", 0, 0, 0.3684]], "relaxed_in": "r²SCAN", "starting_structure": "a calculated one from the Materials Project"}, "values": {"sites": {"Th": {"Vzz_1e21_V_per_m2": -34.1, "asymmetry": 0.0, "isotope": "229Th", "quadrupole_coupling_size_MHz": 2564, "highest_NQR_line_MHz": 769}, "Ru": {"Vzz_1e21_V_per_m2": 0.55, "asymmetry": 0.0, "isotope": "101Ru", "quadrupole_coupling_size_MHz": 6.12, "highest_NQR_line_MHz": 1.84}, "Ge": {"Vzz_1e21_V_per_m2": 6.22, "asymmetry": 0.0, "Vzz_axis": "along c (towards a neighbouring Ge)", "isotope": "73Ge", "quadrupole_coupling_size_MHz": 29.5, "highest_NQR_line_MHz": 4.91}}}, "ground_state": {"method": "r²SCAN", "program": "dft", "energy_above_hull_meV_per_atom": 0, "magnetic_order": "none"}, "notes_on_the_results": {"notes": ["By Löwdin's projections, Ge's p orbital along the axis of Vzz holds 0.90 electrons, and the two across it 0.99 each on average. These counts move charge from anions to cations, so they compare only between sites with like neighbours, and to about 0.03 electron. In our tests an imbalance of under 0.2 electron followed the gradient poorly.", "At Th and Ru, a coarser mesh of k-points may change the gradient by up to a quarter, or by 0.04 × 10²¹ V/m² where it is small."]}, "run_times": {"this_property": ["r²SCAN single point with electric field gradients, 2 runs (5 atoms): 15 s (2,025 k-points) and 29 s (4,500 k-points) on 4 vCPUs (AMD EPYC).", "r²SCAN single point (5 atoms, 972 k-points): 14 s on 4 vCPUs (AMD EPYC).", "Together these used 3.9 vCPU-minutes."]}}